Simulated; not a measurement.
{"material": "Pnnm CrB₄(100) on P6₃/mcm Sc₅Si₃(10-10)", "family": "joints between two conductors", "design": {"substrate": "Sc5Si3", "film": "CrB4", "fit": 1}, "method": "One abrupt interface between two stoichiometric slabs in vacuum, at 0 K, with the film strained to the substrate. Indices are on the axes of each space group's standard setting. Each crystal was relaxed beforehand in r²SCAN+rVV10 in VASP. The learned potential PET-MAD ranked its faces and endings, and with D3 chose the arrangement, and but for magnetic metals and some other magnets set the film's thinning and inner displacements and each slab's far face, which DFT holds as they are. r²SCAN+rVV10 in our DFT code (PAW, 480 eV, dipole correction) relaxed up to 6 Å on each side of the interface, and the same atoms of each slab alone, for up to three pairs of endings. The values are those of the pair with the highest work of separation less the cost of its two cuts, which is the potential's less what the bare slabs gain in DFT.", "check_against_measurements": {"summary": "The works were compared with published values for 30 pairs. The 6 pairs of solid elements, whose values rest on estimated surface energies, were 0.27 J/m² off (root mean square), but the 24 of a metal on a carbide, nitride or boride, mostly measured as liquid drops and then raised by 28% (the median by which the solid metals' calculated surface energies exceed their liquids' measured surface tensions), were 1.3 J/m² too high on average, and their differences hardly beat predicting none (1.15 against 1.26 J/m²). The work functions of 41 faces, nearly all of elements, were 0.31 eV off, and 0.11 eV too low on average. Works between other compounds, and the distance, are unchecked. About a fifth of the library was added after this comparison: most of its magnets, ordered alloys and semimetals, every crystal of over 24 atoms, and those with Pr, Nd or a noble gas.", "properties": {"work of separation": {"bar": "missed, with an error in a change of 1.18 J/m², against a bar of 0.45 and 1.44 for predicting no change", "least_change_taken_as_resolved": "1.45 J/m²"}, "contact potential": {"bar": "missed, with an error in a change of 0.41 eV, against a bar of 0.30 and 0.82 for predicting no change", "least_change_taken_as_resolved": "0.45 eV"}}}, "warnings": ["Nothing tests how far the two crystals would react in time, or whether this interface could be grown. Other faces, endings or oxygen contents can give very different values."], "caution": "Some of these results are doubtful; see the notes after them.", "substrate": {"formula": "Sc5Si3", "space_group": "P6_3/mcm", "lattice_lengths_A": [7.882, 7.882, 5.826], "face": "(10-10)", "cells_in_the_ending": 1, "outer_planes_before_relaxing": "Sc₂, Sc₂ at 0.6 Å, Si₂ at 1.0 Å, Si₂ at 2.5 Å", "on_the_relaxed_bare_face": "each element's outermost atom lies at a depth of 0.0 Å for Sc and 0.7 Å for Si", "bare_work_function_eV": 3.13}, "film": {"formula": "CrB4", "space_group": "Pnnm", "lattice_lengths_A": [4.706, 5.452, 2.845], "face": "(100)", "cells_in_the_ending": 1, "outer_planes_before_relaxing": "Cr, B₂ at 0.9 Å, B₂ at 1.4 Å, Cr at 2.4 Å", "on_the_relaxed_bare_face": "each element's outermost atom lies at a depth of 0.0 Å for Cr and 0.8 Å for B", "note": "The lattice lengths are the unstrained crystal's, and the bare levels the strained film's.", "bare_work_function_eV": 3.7}, "fit": "6 cells of CrB₄(100) on 2 of Sc₅Si₃(10-10), with [001] along [0001], in 91.8 Å² and 214 atoms; the film is strained by +2.4% and −3.6% in the plane and +0.5% along its normal", "values": {"work_of_separation_J_per_m2": 4.96, "shortest_distance_across_A": 2.35, "contact_potential_eV": 0.57}, "standard_errors": {}, "definitions": {"work_of_separation_J_per_m2": "The energy to part the interface into two relaxed slabs, with the film still strained.", "shortest_distance_across_A": "The shortest distance between an atom of the substrate and one of the film.", "contact_potential_eV": "The film's work function less the substrate's, on the bare faces that join."}, "search": ["the learned potential PET-MAD, with D3's dispersion, relaxed 72 placings of 9 pairs of endings, and has a work of separation of 4.23 J/m² for this one", "Sc₅Si₃ ends, before relaxing and in one cell of its face, in Sc₂, Sc₂ at 0.6 Å, Si₂ at 1.0 Å, Si₂ at 2.5 Å", "CrB₄ ends, before relaxing and in one cell of its face, in Cr, B₂ at 0.9 Å, B₂ at 1.4 Å, Cr at 2.4 Å"], "other_endings": ["in the same DFT with CrB₄ ending in B₂, B₂ at 0.7 Å, Cr at 1.6 Å, B₂ at 2.5 Å, which ranks 0.57 J/m² behind: contact potential +1.45 eV and work of separation 4.34 J/m², with a bare work function of 4.59 eV for CrB₄ and B–Sc nearest across (its joined cell's furthest atom, of Sc, moved 0.58 Å)", "in the same DFT with Sc₅Si₃ ending in Si₂, Sc₂ at 0.4 Å, Sc₂ at 1.0 Å, Sc₂Si₂ at 2.7 Å and CrB₄ ending in B₂, B₂ at 0.7 Å, Cr at 1.6 Å, B₂ at 2.5 Å, which ranks 0.69 J/m² behind: contact potential −0.04 eV and work of separation 4.23 J/m², with a bare work function of 4.62 eV for Sc₅Si₃, a bare work function of 4.59 eV for CrB₄ and B–Si nearest across (its joined cell's furthest atom, of Sc, moved 0.77 Å)"], "bonding": "shortest distance across 2.35 Å (B–Sc, the film's atom first); contacts within 1.17 times their covalent radii and 0.7 Å of both atoms' shortest: B–Sc 35.9 per nm² at 2.35–2.85 Å, Cr–Si 8.7 per nm² at 2.36–2.57 Å, Cr–Sc 16.3 per nm² at 2.65–3.05 Å", "structure": {"cell_A": [[5.826, 0.0, 0.0], [0.0, 15.765, 0.0], [0.0, 0.0, 38.4]], "symbols": "Sc Sc Si Si Sc Sc Sc Sc Si Si Si Si Sc Sc Sc Sc Sc Sc Si Si Sc Sc Sc Sc Si Si Si Si Sc Sc Sc Sc Sc Sc Si Si Sc Sc Sc Sc Si Si Si Si Sc Sc Sc Sc Sc Sc Si Si Sc Sc Sc Sc Si Si Si Si Sc Sc Sc Sc B B B B Cr B B B B Cr B B B B Cr B B B B Cr B B B B Cr B B B B Cr B B B B Cr B B B B Cr B B B B Cr B B B B Cr B B B B Cr B B B B Cr B B B B Cr B B B B Cr B B B B Cr B B B B Cr B B B B Cr B B B B Cr B B B B Cr B B B B Cr B B B B Cr B B B B Cr B B B B Cr B B B B Cr B B B B Cr B B B B Cr B B B B Cr B B B B Cr B B B B Cr B B B B Cr", "substrate_atoms": 64, "positions_from_the_learned_potential_A": [[4.37, 6.18, 7.28], [1.46, 1.7, 7.28], [4.37, 0.97, 7.39], [1.45, 6.91, 7.39], [4.37, 2.97, 9.0], [1.46, 4.91, 9.0], [0.0, 15.76, 9.6], [2.91, 0.0, 9.59], [1.46, 2.41, 9.93], [4.37, 5.48, 9.93], [4.37, 1.56, 11.46], [1.46, 6.33, 11.45], [0.0, 3.94, 11.84], [2.91, 3.94, 11.84], [1.46, 0.95, 12.46], [4.37, 6.93, 12.46], [4.37, 1.9, 14.11], [1.46, 5.98, 14.11], [4.37, 4.77, 14.11], [1.46, 3.11, 14.11], [4.19, 6.95, 15.61], [1.27, 0.94, 15.61], [5.76, 4.18, 16.36], [2.84, 3.7, 16.36], [1.77, 6.27, 16.73], [4.68, 1.62, 16.74], [3.67, 5.58, 18.06], [0.75, 2.31, 18.07], [5.62, 7.19, 18.2], [2.53, 8.27, 18.96], [2.16, 4.03, 19.71], [5.07, 3.89, 19.68], [4.37, 14.07, 7.28], [1.46, 9.59, 7.28], [4.37, 8.86, 7.39], [1.45, 14.79, 7.39], [4.37, 10.86, 9.0], [1.46, 12.79, 9.0], [0.0, 7.88, 9.6], [2.91, 7.89, 9.59], [1.46, 10.29, 9.93], [4.37, 13.36, 9.93], [4.37, 9.44, 11.46], [1.46, 14.21, 11.45], [0.0, 11.83, 11.84], [2.91, 11.82, 11.84], [1.46, 8.83, 12.46], [4.37, 14.81, 12.46], [4.37, 9.79, 14.11], [1.46, 13.86, 14.11], [4.37, 12.65, 14.11], [1.46, 10.99, 14.11], [4.37, 14.75, 15.9], [1.45, 8.9, 15.91], [0.19, 11.83, 16.43], [3.1, 11.82, 16.42], [1.55, 14.28, 16.79], [4.47, 9.36, 16.79], [4.7, 12.63, 18.54], [1.81, 10.97, 18.53], [5.42, 15.34, 19.02], [2.69, 0.7, 18.16], [2.3, 14.04, 19.51], [5.2, 9.66, 19.54], [5.11, 5.72, 31.12], [5.1, 2.35, 30.85], [3.65, 4.83, 31.06], [3.65, 3.23, 30.6], [3.65, 6.52, 29.9], [3.65, 4.56, 29.09], [3.65, 2.92, 28.71], [5.11, 5.54, 28.58], [5.11, 1.95, 28.2], [5.11, 3.89, 27.47], [5.11, 5.83, 26.71], [5.11, 2.23, 26.36], [3.65, 4.86, 26.22], [3.65, 3.2, 25.86], [3.65, 6.51, 25.11], [3.65, 4.58, 24.37], [3.66, 2.93, 24.03], [5.11, 5.56, 23.84], [5.12, 1.99, 23.61], [5.11, 3.86, 22.8], [5.13, 5.78, 21.94], [5.13, 2.16, 21.59], [3.67, 4.8, 21.49], [3.66, 3.1, 21.4], [3.76, 6.46, 20.36], [5.11, 0.47, 31.12], [5.1, 12.86, 30.85], [3.65, 15.34, 31.06], [3.65, 13.74, 30.6], [3.65, 1.27, 29.9], [3.65, 15.07, 29.09], [3.65, 13.43, 28.71], [5.11, 0.28, 28.58], [5.11, 12.46, 28.2], [5.11, 14.39, 27.47], [5.11, 0.57, 26.71], [5.11, 12.74, 26.36], [3.65, 15.37, 26.22], [3.65, 13.71, 25.86], [3.65, 1.26, 25.11], [3.65, 15.1, 24.34], [3.64, 13.44, 24.01], [5.11, 0.32, 23.79], [5.1, 12.48, 23.59], [5.1, 14.37, 22.78], [5.13, 0.45, 21.75], [5.06, 12.66, 21.65], [3.67, 15.27, 21.32], [3.65, 13.59, 21.38], [3.65, 1.29, 20.42], [5.11, 10.98, 31.12], [5.1, 7.6, 30.85], [3.65, 10.08, 31.06], [3.65, 8.49, 30.6], [3.65, 11.78, 29.9], [3.65, 9.81, 29.09], [3.65, 8.18, 28.71], [5.11, 10.79, 28.58], [5.11, 7.21, 28.2], [5.11, 9.14, 27.47], [5.11, 11.08, 26.71], [5.11, 7.48, 26.36], [3.65, 10.11, 26.22], [3.65, 8.45, 25.86], [3.65, 11.77, 25.11], [3.65, 9.83, 24.34], [3.65, 8.18, 24.0], [5.1, 10.81, 23.81], [5.12, 7.2, 23.54], [5.1, 9.12, 22.75], [5.06, 10.97, 21.81], [5.15, 7.46, 21.54], [3.57, 10.03, 21.36], [3.68, 8.35, 21.26], [3.53, 11.76, 20.35], [2.19, 5.72, 31.12], [2.19, 2.35, 30.85], [0.74, 4.83, 31.06], [0.73, 3.23, 30.6], [0.74, 6.52, 29.9], [0.74, 4.56, 29.09], [0.74, 2.92, 28.71], [2.19, 5.54, 28.58], [2.19, 1.95, 28.2], [2.19, 3.89, 27.47], [2.19, 5.83, 26.71], [2.2, 2.23, 26.36], [0.74, 4.86, 26.22], [0.74, 3.2, 25.86], [0.74, 6.51, 25.11], [0.75, 4.59, 24.37], [0.75, 2.94, 24.04], [2.2, 5.57, 23.82], [2.2, 1.97, 23.57], [2.21, 3.87, 22.8], [2.22, 5.76, 21.85], [2.21, 2.19, 21.63], [0.73, 4.8, 21.47], [0.74, 3.1, 21.43], [0.75, 6.5, 20.42], [2.19, 0.47, 31.12], [2.19, 12.86, 30.85], [0.74, 15.34, 31.06], [0.73, 13.74, 30.6], [0.74, 1.27, 29.9], [0.74, 15.07, 29.09], [0.74, 13.43, 28.71], [2.19, 0.28, 28.58], [2.19, 12.46, 28.2], [2.19, 14.39, 27.47], [2.19, 0.57, 26.71], [2.2, 12.74, 26.36], [0.74, 15.37, 26.22], [0.74, 13.71, 25.86], [0.74, 1.26, 25.11], [0.73, 15.1, 24.34], [0.73, 13.44, 24.01], [2.2, 0.31, 23.8], [2.18, 12.46, 23.53], [2.18, 14.38, 22.76], [2.22, 0.48, 21.87], [2.14, 12.69, 21.59], [0.77, 15.31, 21.33], [0.66, 13.63, 21.27], [0.85, 1.34, 20.34], [2.19, 10.98, 31.12], [2.19, 7.6, 30.85], [0.74, 10.08, 31.06], [0.73, 8.49, 30.6], [0.74, 11.78, 29.9], [0.74, 9.81, 29.09], [0.74, 8.18, 28.71], [2.19, 10.79, 28.58], [2.19, 7.21, 28.2], [2.19, 9.14, 27.47], [2.19, 11.08, 26.71], [2.2, 7.48, 26.36], [0.74, 10.11, 26.22], [0.74, 8.45, 25.86], [0.74, 11.77, 25.11], [0.73, 9.83, 24.35], [0.74, 8.18, 23.99], [2.19, 10.81, 23.83], [2.2, 7.22, 23.56], [2.19, 9.12, 22.78], [2.15, 11.02, 21.92], [2.23, 7.45, 21.5], [0.76, 10.08, 21.44], [0.79, 8.39, 21.22], [0.64, 11.82, 20.34]], "relaxed_positions_A": [[4.37, 6.18, 7.28], [1.46, 1.7, 7.28], [4.37, 0.97, 7.39], [1.45, 6.91, 7.39], [4.37, 2.97, 9.0], [1.46, 4.91, 9.0], [0.0, 15.76, 9.6], [2.91, 0.0, 9.59], [1.46, 2.41, 9.93], [4.37, 5.48, 9.93], [4.37, 1.56, 11.46], [1.46, 6.33, 11.45], [0.0, 3.94, 11.84], [2.91, 3.94, 11.84], [1.46, 0.95, 12.46], [4.37, 6.93, 12.46], [4.37, 1.9, 14.11], [1.46, 5.98, 14.11], [4.37, 4.77, 14.11], [1.46, 3.11, 14.11], [4.33, 6.99, 15.61], [1.41, 0.92, 15.54], [5.87, 3.88, 16.4], [2.91, 3.99, 16.47], [1.39, 6.39, 16.64], [4.29, 1.66, 16.76], [1.65, 5.4, 18.68], [-1.21, 0.34, 18.67], [4.64, 5.98, 18.33], [1.66, 8.09, 19.76], [1.65, 3.08, 19.94], [4.56, 2.98, 19.74], [4.37, 14.07, 7.28], [1.46, 9.59, 7.28], [4.37, 8.86, 7.39], [1.45, 14.79, 7.39], [4.37, 10.86, 9.0], [1.46, 12.79, 9.0], [0.0, 7.88, 9.6], [2.91, 7.89, 9.59], [1.46, 10.29, 9.93], [4.37, 13.36, 9.93], [4.37, 9.44, 11.46], [1.46, 14.21, 11.45], [0.0, 11.83, 11.84], [2.91, 11.82, 11.84], [1.46, 8.83, 12.46], [4.37, 14.81, 12.46], [4.37, 9.79, 14.11], [1.46, 13.86, 14.11], [4.37, 12.65, 14.11], [1.46, 10.99, 14.11], [4.37, 14.81, 16.01], [1.44, 9.01, 16.07], [0.03, 11.85, 16.36], [2.94, 11.85, 16.42], [1.45, 14.14, 16.81], [4.4, 9.39, 16.85], [4.51, 11.05, 18.62], [1.51, 10.52, 18.51], [4.56, 13.61, 19.79], [1.8, 0.57, 18.28], [1.65, 13.44, 19.73], [4.58, 8.51, 19.87], [4.57, 4.85, 31.3], [4.56, 1.48, 31.03], [3.11, 3.96, 31.24], [3.11, 2.36, 30.78], [3.11, 5.65, 30.08], [3.11, 3.69, 29.28], [3.11, 2.05, 28.89], [4.57, 4.67, 28.76], [4.57, 1.08, 28.38], [4.57, 3.01, 27.65], [4.57, 4.95, 26.9], [4.57, 1.36, 26.54], [3.11, 3.99, 26.4], [3.11, 2.33, 26.05], [3.11, 5.64, 25.29], [3.11, 3.72, 24.54], [3.11, 2.07, 24.22], [4.57, 4.7, 23.98], [4.57, 1.11, 23.76], [4.57, 3.0, 22.97], [4.57, 4.87, 22.04], [4.57, 1.28, 21.84], [3.14, 3.92, 21.62], [3.13, 2.21, 21.57], [3.11, 5.66, 20.56], [4.57, -0.4, 31.3], [4.56, 11.99, 31.03], [3.11, 14.47, 31.24], [3.11, 12.87, 30.78], [3.11, 0.4, 30.08], [3.11, 14.2, 29.28], [3.11, 12.56, 28.89], [4.57, -0.59, 28.76], [4.57, 11.59, 28.38], [4.57, 13.52, 27.65], [4.57, -0.3, 26.9], [4.57, 11.87, 26.54], [3.11, 14.5, 26.4], [3.11, 12.84, 26.05], [3.11, 0.39, 25.29], [3.11, 14.23, 24.52], [3.11, 12.57, 24.2], [4.57, -0.56, 23.96], [4.56, 11.61, 23.73], [4.57, 13.5, 22.94], [4.57, -0.4, 22.03], [4.56, 11.8, 21.8], [3.1, 14.43, 21.58], [3.1, 12.73, 21.52], [3.13, 0.41, 20.57], [4.57, 10.11, 31.3], [4.56, 6.73, 31.03], [3.11, 9.21, 31.24], [3.11, 7.62, 30.78], [3.11, 10.91, 30.08], [3.11, 8.94, 29.28], [3.11, 7.31, 28.89], [4.57, 9.92, 28.76], [4.57, 6.34, 28.38], [4.57, 8.27, 27.65], [4.57, 10.21, 26.9], [4.57, 6.61, 26.54], [3.11, 9.24, 26.4], [3.11, 7.58, 26.05], [3.11, 10.9, 25.29], [3.11, 8.98, 24.53], [3.11, 7.32, 24.21], [4.57, 9.95, 23.97], [4.57, 6.36, 23.75], [4.56, 8.25, 22.95], [4.56, 10.13, 22.03], [4.57, 6.55, 21.81], [3.08, 9.18, 21.59], [3.12, 7.47, 21.55], [3.08, 10.92, 20.51], [1.65, 4.85, 31.3], [1.65, 1.48, 31.03], [0.2, 3.96, 31.24], [0.19, 2.36, 30.78], [0.2, 5.65, 30.08], [0.2, 3.69, 29.28], [0.2, 2.05, 28.89], [1.65, 4.67, 28.76], [1.65, 1.08, 28.38], [1.65, 3.01, 27.65], [1.66, 4.95, 26.9], [1.66, 1.36, 26.54], [0.2, 3.99, 26.4], [0.2, 2.33, 26.05], [0.2, 5.64, 25.29], [0.2, 3.72, 24.54], [0.2, 2.07, 24.22], [1.66, 4.7, 23.97], [1.66, 1.1, 23.75], [1.66, 2.99, 22.97], [1.66, 4.86, 22.05], [1.66, 1.29, 21.81], [0.18, 3.92, 21.63], [0.19, 2.21, 21.57], [0.21, 5.66, 20.58], [1.65, -0.4, 31.3], [1.65, 11.99, 31.03], [0.2, 14.47, 31.24], [0.19, 12.87, 30.78], [0.2, 0.4, 30.08], [0.2, 14.2, 29.28], [0.2, 12.56, 28.89], [1.65, -0.59, 28.76], [1.65, 11.59, 28.38], [1.65, 13.52, 27.65], [1.66, -0.3, 26.9], [1.66, 11.87, 26.54], [0.2, 14.5, 26.4], [0.2, 12.84, 26.05], [0.2, 0.39, 25.29], [0.2, 14.23, 24.52], [0.2, 12.57, 24.2], [1.65, -0.56, 23.97], [1.65, 11.61, 23.73], [1.65, 13.5, 22.94], [1.66, -0.39, 22.02], [1.64, 11.8, 21.8], [0.21, 14.44, 21.58], [0.19, 12.73, 21.52], [0.2, 0.42, 20.57], [1.65, 10.11, 31.3], [1.65, 6.73, 31.03], [0.2, 9.21, 31.24], [0.19, 7.62, 30.78], [0.2, 10.91, 30.08], [0.2, 8.94, 29.28], [0.2, 7.31, 28.89], [1.65, 9.92, 28.76], [1.65, 6.34, 28.38], [1.65, 8.27, 27.65], [1.66, 10.21, 26.9], [1.66, 6.61, 26.54], [0.2, 9.24, 26.4], [0.2, 7.58, 26.05], [0.2, 10.9, 25.29], [0.2, 8.98, 24.53], [0.2, 7.32, 24.21], [1.65, 9.95, 23.98], [1.66, 6.36, 23.75], [1.65, 8.26, 22.96], [1.65, 10.13, 22.04], [1.66, 6.54, 21.83], [0.22, 9.18, 21.61], [0.2, 7.47, 21.55], [0.19, 10.91, 20.53]], "largest_force_eV_per_A": 0.069}, "notes_on_the_results": {"warnings": ["The joined cell has rearranged, moving an atom of Si in Sc₅Si₃ by 3.4 Å, and another search could end elsewhere.", "The crystals have begun to react or mix, and the values include that. These atoms have lost at least half of their shortest bonds to their own crystal, and are bonded to the other: 1 Sc of Sc₅Si₃ (from Si to B)."]}, "run_times": ["structure search with the learned potential PET-MAD and D3 (214 atoms): 1,084 s on 16 vCPUs (AMD EPYC).", "r²SCAN+rVV10 relaxation of a slab in our DFT code, 8 runs (64 to 214 atoms): 160 to 3,449 s each on 16 vCPUs (AMD EPYC, Intel Xeon).", "r²SCAN+rVV10 single point of a slab in our DFT code, 7 runs (64 to 214 atoms): 51 to 505 s each on 16 vCPUs (Intel Xeon)."]}